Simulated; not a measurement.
{"formula": "TaFe4Rh", "space_group": "F-43m", "property": "band gap", "method": {"name": "HSE06, without phonons or spin–orbit coupling", "program": "dft", "known_error": "In our tests HSE06 closed several narrow gaps, of up to 0.3 eV, and an optical one of 0.75 eV. A zero can also be false where the real crystal has a lower symmetry."}, "notes": ["The remaining notes are on the crystal's structure and ground state.", "r²SCAN puts the magnetic metals Cr, Fe and Co too low in energy beside many of their compounds, so one that has been made can seem unstable, most of all where that element is among its competing phases.", "The magnetic orders were compared without spin–orbit coupling, which is strong on Rh, and can change which is lowest.", "r²SCAN can give a metal moments that are too large, or that the real one lacks, and can choose the wrong order."], "structure": {"cell": {"a": 6.769}, "sites": [["Ta", "4a", 0, 0, 0], ["Fe", "16e", 0.6249, 0.6249, 0.6249], ["Rh", "4c", 0.25, 0.25, 0.25]], "relaxed_in": "r²SCAN", "starting_structure": "a calculated one from the Alexandria database"}, "values": {"band_gap_eV": 0.0}, "ground_state": {"method": "r²SCAN", "program": "dft", "energy_above_hull_meV_per_atom": 67, "band_gap_eV": 0.0, "band_gap_with_spin_orbit_eV": 0.0, "magnetic_order": "ferrimagnetic"}, "notes_on_the_results": {"notes": ["Neither spin has a gap at the Fermi level in HSE06."]}, "run_times": {"this_property": ["HSE06 single point with band energies (6 atoms, 6×6×6 k-mesh, bands at 7 k-points, spin-polarised): 55 s on 16 vCPUs (AMD EPYC).", "HSE06 single point (6 atoms, 6×6×6 k-mesh, spin-polarised): 33 s on 16 vCPUs (AMD EPYC).", "Together these used 23 vCPU-minutes."]}}